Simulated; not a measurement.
{"formula": "KAl(BH4)4", "space_group": "Fddd", "property": "band gap", "method": {"name": "HSE06, without phonons or spin–orbit coupling, but for the values that name the coupling", "program": "dft"}, "notes": ["HSE06's band edges were sought on its k-mesh, at points where the ground state's bands lie at or near their edges, and where its own levels pointed to a narrower gap. So a place that symmetry doesn't fix is usually taken from those bands, and is only rough.", "Coordinates of k are in the reciprocal axes of the conventional cell."], "values": {"band_gap_eV": 7.96, "gap_type": "indirect", "valence_top_at": "near k = (0, 0, 0.54)", "conduction_bottom_at": "near k = (0, 0.76, 0)", "least_direct_gap_eV": 8.0, "least_direct_gap_at": "near k = (0, 0.66, 0)", "band_gap_with_spin_orbit_eV": 7.96}, "structure": {"origin_choice": 2, "cell": {"a": 9.733, "b": 12.135, "c": 14.653}, "sites": [["K", "8a", 0.125, 0.125, 0.125], ["Al", "8b", 0.125, 0.125, 0.625], ["B", "32h", 0.0233, 0.3074, 0.9774], ["H", "32h", 0.0149, 0.0469, 0.8049], ["H", "32h", 0.013, 0.3437, 0.7914], ["H", "32h", 0.0535, 0.0003, 0.6787], ["H", "32h", 0.1116, 0.279, 0.2909]], "relaxed_in": "r²SCAN", "starting_structure": "a calculated one from the Materials Project"}, "ground_state": {"method": "r²SCAN", "program": "dft", "energy_above_hull_meV_per_atom": 0, "band_gap_eV": 7.1, "magnetic_order": "none"}, "notes_on_the_results": {"notes": ["Spin–orbit coupling doesn't change the gap in r²SCAN on this structure, and so is taken not to change HSE06's."], "on_the_method": {"known_error": "In our tests on 19 crystals other than halides to which it gave over 6 eV, HSE06 missed the measured gap, mostly an edge of absorption, by 0.65 eV on average, and was usually too narrow."}}, "run_times": {"this_property": ["HSE06 single point with band energies (44 atoms, 16 k-points, bands at 6 k-points): 20 s on 16 vCPUs (AMD EPYC).", "r²SCAN+SOC single point with band energies (44 atoms, 3×3×3 k-mesh, with a search for the band edges over many further k-points): 14 s on 16 vCPUs (AMD EPYC).", "Together these used 9.1 vCPU-minutes.", "Of these, the runs added for a study of the band edges with spin–orbit coupling (methods run: r²SCAN+SOC) used 3.7 vCPU-minutes.", "A calculation may also rest on runs that weren't added for it."]}}